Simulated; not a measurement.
{"material": "amorphous Er₀.₆La₀.₄O₁.₅ on 4H-SiC", "family": "amorphous insulators on GaN and silicon carbide", "design": {"channel": "4H-SiC", "host": "Er", "guest": "La", "share": 0.4, "nitrogen": 0}, "what": "one cell of amorphous Er₀.₆La₀.₄O₁.₅", "formula": "Er23La15O57", "method": "Quenched from the melt with the learned potential PET-MAD, which also gave the vibrations, and relaxed with its cell in r²SCAN (our DFT code). The gap with vibrations is from one snapshot, so its difference from the gap at rest is noisy. A gap is at Γ. It passes over one filled level for every 20 anions, and up to as many empty ones that are spread over fewer than ten atoms. The optical permittivity is from r²SCAN in VASP.", "check_against_measurements": {"summary": "Barriers for holes were compared with 18 photoemission values from three groups, mostly of simple oxides on GaN. A change of insulator within one group's values was 0.63 eV off, against 1.03 eV for predicting no change, but among the metal oxides alone it was hardly better than predicting no change. Barriers for electrons failed the same check (1.6 eV off, no better than no change), and oxynitrides, the interface's own dipole and the other properties are unchecked.", "properties": {"barrier for holes": {"bar": "missed, with an error in a change of 0.63 eV, where 0.5 was allowed and predicting no change gives 1.03", "least_change_taken_as_resolved": "0.65 eV"}}, "failed": {"barrier for electrons": "an error in a change of 1.63 eV, against a bar of 0.50 and 1.60 for predicting no change"}}, "known_limit": "Against 12 measured cases on GaN and SiC, ten of this method's conduction edges were within about 0.8 eV, as often high as low. MgO's was about 3 eV too low, and that of an oxide of Al and Ti 1.5 eV too high. So a change in the barrier for electrons between insulators was no better than predicting none. Where our DFT code holds a lanthanide's 4f shell in the core, it uses pslibrary's PAW files with an added f projector. That projector was set by agreement with VASP, so a repeat in VASP isn't wholly independent.", "caveats": ["The learned potential treated Er as Y. DFT has Er with its 4f shell in the core, so the edges leave out any 4f levels.", "By our own rule, a cell is partly crystallised if its cations' strongest Bragg peak is over half a perfect crystal's. Glassy ones have 0.15 to 0.4 of it, and some lie between.", "The hybrid's gaps of these glasses can miss those of real films by about 2 eV either way. Silica's is 9.9 eV against a measured 8.9 (Afanas'ev and Stesmans, 2000), and MgO's barriers on GaN are 2.3 eV for holes and 0.1 for electrons, against a measured 1.2 and 2.8 (Supardan and colleagues, 2019)."], "quench_ps": 13.8, "partly_crystallised": true, "density_g_cm3": 7.639, "optical_permittivity_zz": 3.999, "gap_ev": {"r2scan": 3.63, "hse06": 4.62, "dielectric_dependent_pbe0": 5.358, "dielectric_dependent_pbe0_with_vibrations": 5.779}, "cations": {"Er": {"anions_around": 6.087, "median_bond_angstrom": 2.238}, "La": {"anions_around": 6.467, "median_bond_angstrom": 2.444}}, "largest_force_left_ev_angstrom": 0.037, "structure_from_learned_potential": {"lattice_angstrom": [[11.541, 0.0, 0.0], [0.0, 11.541, 0.0], [0.0, 0.0, 11.541]], "sites_fractional": [["O", 0.8815, 0.0696, 0.445], ["Er", 0.5664, 0.3279, 0.6856], ["O", 0.8336, 0.6509, 0.7646], ["O", 0.2901, 0.9774, 0.0305], ["Er", 0.0194, 0.1335, 0.3329], ["O", 0.0222, 0.8204, 0.0507], ["O", 0.4144, 0.7672, 0.3845], ["O", 0.3389, 0.2694, 0.3441], ["O", 0.0627, 0.8844, 0.7655], ["O", 0.8026, 0.8481, 0.915], ["O", 0.4475, 0.4172, 0.8226], ["O", 0.539, 0.5557, 0.3078], ["O", 0.9299, 0.2738, 0.2324], ["Er", 0.0276, 0.6653, 0.1765], ["Er", 0.1334, 0.9498, 0.1381], ["Er", 0.8015, 0.2347, 0.8408], ["O", 0.5746, 0.7498, 0.655], ["La", 0.488, 0.6188, 0.7957], ["O", 0.3518, 0.623, 0.9754], ["O", 0.1524, 0.1387, 0.7097], ["Er", 0.1924, 0.0013, 0.8484], ["Er", 0.7452, 0.2538, 0.1704], ["Er", 0.7209, 0.1052, 0.5418], ["La", 0.3569, 0.639, 0.2339], ["O", 0.9944, 0.521, 0.3376], ["La", 0.7434, 0.8396, 0.7149], ["O", 0.327, 0.9379, 0.5705], ["O", 0.9545, 0.9888, 0.2219], ["O", 0.1949, 0.4001, 0.715], ["O", 0.4902, 0.7864, 0.1371], ["La", 0.5402, 0.3651, 0.3747], ["Er", 0.9787, 0.7456, 0.8797], ["O", 0.7344, 0.4043, 0.2946], ["Er", 0.3249, 0.4672, 0.5905], ["O", 0.3047, 0.8428, 0.8125], ["O", 0.9226, 0.4439, 0.5878], ["Er", 0.8882, 0.3837, 0.4068], ["La", 0.8148, 0.5165, 0.9454], ["O", 0.7114, 0.9182, 0.1522], ["O", 0.1923, 0.7868, 0.2343], ["O", 0.345, 0.6397, 0.6527], ["O", 0.2987, 0.5107, 0.4086], ["La", 0.5467, 0.0683, 0.9238], ["La", 0.9569, 0.6722, 0.4894], ["O", 0.813, 0.1429, 0.0128], ["O", 0.7205, 0.4037, 0.7799], ["La", 0.5265, 0.4026, 0.0161], ["Er", 0.5354, 0.902, 0.2908], ["La", 0.3051, 0.1329, 0.5004], ["O", 0.62, 0.1945, 0.8089], ["O", 0.5528, 0.2689, 0.1959], ["La", 0.1695, 0.4006, 0.3118], ["O", 0.3689, 0.0095, 0.3152], ["Er", 0.811, 0.9089, 0.3426], ["La", 0.009, 0.9997, 0.599], ["O", 0.1402, 0.0295, 0.4395], ["Er", 0.872, 0.9662, 0.0495], ["O", 0.9633, 0.3351, 0.8626], ["Er", 0.3739, 0.812, 0.9873], ["Er", 0.4549, 0.9118, 0.6995], ["O", 0.186, 0.539, 0.1656], ["O", 0.1078, 0.6408, 0.7922], ["Er", 0.66, 0.7683, 0.0344], ["O", 0.6515, 0.022, 0.386], ["Er", 0.7347, 0.6078, 0.2831], ["La", 0.0355, 0.2369, 0.0387], ["Er", 0.7648, 0.5213, 0.646], ["Er", 0.2003, 0.7542, 0.6842], ["Er", 0.0333, 0.3075, 0.6735], ["O", 0.8787, 0.1538, 0.682], ["O", 0.6155, 0.5873, 0.9504], ["O", 0.0016, 0.5853, 0.0004], ["O", 0.7894, 0.6445, 0.1073], ["Er", 0.5493, 0.6683, 0.481], ["O", 0.6252, 0.9959, 0.6712], ["O", 0.3963, 0.2844, 0.6067], ["La", 0.1791, 0.5155, 0.9324], ["O", 0.3888, 0.0653, 0.8012], ["O", 0.9031, 0.7381, 0.3126], ["O", 0.7565, 0.5877, 0.4725], ["O", 0.1176, 0.7857, 0.5171], ["Er", 0.251, 0.8674, 0.4062], ["O", 0.8613, 0.8544, 0.5489], ["O", 0.1546, 0.1481, 0.1918], ["O", 0.0551, 0.0494, 0.9797], ["O", 0.5422, 0.5021, 0.596], ["La", 0.3117, 0.258, 0.8172], ["O", 0.6677, 0.2848, 0.5232], ["O", 0.6582, 0.7732, 0.359], ["La", 0.3568, 0.1596, 0.1759], ["O", 0.0611, 0.2846, 0.4594], ["O", 0.4407, 0.2198, 0.9892], ["O", 0.7176, 0.3589, 0.0218], ["O", 0.2081, 0.3168, 0.9842], ["O", 0.5369, 0.8487, 0.8916]]}, "structure_after_r2scan": {"lattice_angstrom": [[11.457, 0.143, 0.294], [0.143, 11.954, -0.052], [0.294, -0.052, 10.87]], "sites_fractional": [["O", 0.8697, 0.0659, 0.4559], ["Er", 0.5593, 0.3355, 0.6754], ["O", 0.8834, 0.6484, 0.7273], ["O", 0.289, 0.9911, 0.0194], ["Er", 0.0076, 0.1361, 0.3417], ["O", 0.0239, 0.8301, 0.0436], ["O", 0.4058, 0.7726, 0.3868], ["O", 0.327, 0.2559, 0.3425], ["O", 0.0833, 0.8778, 0.7579], ["O", 0.8159, 0.8472, 0.9105], ["O", 0.4108, 0.4316, 0.8127], ["O", 0.5368, 0.5605, 0.3123], ["O", 0.924, 0.2699, 0.235], ["Er", 0.0474, 0.6916, 0.1728], ["Er", 0.124, 0.9625, 0.1285], ["Er", 0.7923, 0.2547, 0.8439], ["O", 0.559, 0.7556, 0.6518], ["La", 0.4797, 0.626, 0.801], ["O", 0.3699, 0.6336, 0.9959], ["O", 0.1573, 0.1406, 0.7071], ["Er", 0.2061, 0.9968, 0.8323], ["Er", 0.7395, 0.2628, 0.1811], ["Er", 0.7087, 0.1056, 0.5639], ["La", 0.3634, 0.6399, 0.2299], ["O", 0.009, 0.507, 0.3686], ["La", 0.7375, 0.8109, 0.717], ["O", 0.31, 0.9287, 0.5792], ["O", 0.9463, 0.9947, 0.2221], ["O", 0.1741, 0.3939, 0.7243], ["O", 0.497, 0.7881, 0.1418], ["La", 0.5149, 0.3709, 0.3777], ["Er", 0.9956, 0.7459, 0.867], ["O", 0.7306, 0.4089, 0.3001], ["Er", 0.3075, 0.4657, 0.6105], ["O", 0.3237, 0.8345, 0.8135], ["O", 0.8647, 0.3875, 0.6267], ["Er", 0.8766, 0.3916, 0.4227], ["La", 0.8261, 0.5235, 0.948], ["O", 0.7155, 0.9072, 0.1612], ["O", 0.2095, 0.8053, 0.2039], ["O", 0.3604, 0.6359, 0.6277], ["O", 0.3108, 0.4867, 0.4113], ["La", 0.5746, 0.0666, 0.8931], ["La", 0.966, 0.6708, 0.5002], ["O", 0.7771, 0.1337, 0.0019], ["O", 0.6734, 0.4125, 0.8121], ["La", 0.5356, 0.3917, 0.0015], ["Er", 0.5421, 0.8912, 0.3044], ["La", 0.296, 0.131, 0.509], ["O", 0.6419, 0.1925, 0.7538], ["O", 0.5463, 0.2822, 0.1854], ["La", 0.1682, 0.3986, 0.3076], ["O", 0.3802, 0.0095, 0.3125], ["Er", 0.8111, 0.9027, 0.3571], ["La", 0.9967, 0.9999, 0.6121], ["O", 0.1327, 0.0299, 0.4397], ["Er", 0.866, 0.9713, 0.0449], ["O", 0.9557, 0.3387, 0.8752], ["Er", 0.3736, 0.8271, 0.0049], ["Er", 0.4585, 0.9121, 0.6925], ["O", 0.1878, 0.5547, 0.1677], ["O", 0.1465, 0.6475, 0.7934], ["Er", 0.663, 0.776, 0.0292], ["O", 0.6463, 0.9959, 0.4201], ["Er", 0.7294, 0.6052, 0.2966], ["La", 0.0335, 0.2347, 0.0387], ["Er", 0.7508, 0.5264, 0.667], ["Er", 0.2238, 0.7618, 0.6657], ["Er", 0.0238, 0.2935, 0.675], ["O", 0.8903, 0.1518, 0.7014], ["O", 0.6699, 0.6462, 0.8584], ["O", 0.0034, 0.6024, 0.0035], ["O", 0.7433, 0.6276, 0.102], ["Er", 0.5166, 0.6627, 0.4895], ["O", 0.6349, 0.9818, 0.6975], ["O", 0.3889, 0.2967, 0.6024], ["La", 0.1925, 0.5192, 0.9426], ["O", 0.3895, 0.0697, 0.778], ["O", 0.9034, 0.7307, 0.3041], ["O", 0.7915, 0.5622, 0.4804], ["O", 0.1399, 0.7646, 0.4927], ["Er", 0.2502, 0.8795, 0.3921], ["O", 0.8701, 0.851, 0.5485], ["O", 0.1487, 0.1398, 0.193], ["O", 0.0539, 0.0515, 0.9679], ["O", 0.5633, 0.5033, 0.5953], ["La", 0.3048, 0.2557, 0.8198], ["O", 0.6366, 0.2637, 0.5042], ["O", 0.6545, 0.7595, 0.3815], ["La", 0.3554, 0.1536, 0.1668], ["O", 0.0499, 0.281, 0.4667], ["O", 0.46, 0.226, 0.9627], ["O", 0.7358, 0.362, 0.0275], ["O", 0.2115, 0.3232, 0.015], ["O", 0.5374, 0.867, 0.9032]]}, "run_times": ["r²SCAN and HSE06 on the channel's crystal in our DFT code (8 atoms): 8 s on 16 vCPUs (Intel Xeon).", "melt, quench and vibrations of the glass with PET-MAD, 6 runs (95 atoms): 1,516 to 1,742 s each on 4 vCPUs (AMD EPYC).", "r²SCAN relaxation of the glass in our DFT code, 6 runs (95 atoms): 236 to 958 s each on 16 vCPUs (Intel Xeon).", "levels of the glass in our DFT code, once with HSE06 and twice with dielectric-dependent PBE0, 6 runs (95 atoms): 348 to 632 s each on 16 vCPUs (Intel Xeon).", "melt and quench of the insulator on the channel with PET-MAD, 10 runs (270 atoms): 1,039 to 1,604 s each on 16 vCPUs (AMD EPYC).", "r²SCAN relaxation of the stack in our DFT code, 10 runs (366 atoms): 341 to 584 s each on 16 vCPUs (Intel Xeon)."]}